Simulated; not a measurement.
{"formula": "Li2IrO3", "space_group": "C2/m", "property": "the elastic constants, and the bulk, shear and Young's moduli, in a hybrid", "method": {"name": "small strains in a hybrid, starting from the crystal as relaxed in r²SCAN0", "program": "dft", "run_in": "r²SCAN0", "as_run": ["The DFT code strained the relaxed crystal in r²SCAN0. Its stresses aren't corrected for its coarse k-mesh, since we make no such correction for a magnetic insulator."], "in_general": "The crystal is strained slightly along each independent direction, in the hybrid that relaxed it and its own magnetic order. Each cell's atoms are relaxed on a coarse k-mesh, and r²SCAN's change of stress on a fine one corrects for that, except in a magnetic or correlated insulator, or where a strain nearly closes r²SCAN's gap. The moduli are Hill's means at 0 K. The DFT code relaxes the crystal and each strained cell's atoms, and gives the stresses. Our own scripts combine them and fit the constants."}, "notes": ["The DFT code strained the relaxed crystal in r²SCAN0. Its stresses aren't corrected for its coarse k-mesh, since we make no such correction for a magnetic insulator."], "values": {"bulk_modulus_in_GPa": 112, "shear_modulus_in_GPa": 59, "Young's_modulus_in_GPa": 150}, "structure": {"cell": {"a": 5.149, "b": 8.788, "c": 5.066, "beta": 110.13}, "sites": [["Li", "2a", 0, 0, 0], ["Li", "2d", 0, 0.5, 0.5], ["Li", "4g", 0, 0.3418, 0], ["Ir", "4h", 0, 0.1667, 0.5], ["O", "4i", 0.2358, 0, 0.7371], ["O", "8j", 0.2496, 0.1737, 0.2692]], "relaxed_in": "r²SCAN0", "starting_structure": "a calculated one from the Open Quantum Materials Database"}, "notes_on_the_results": {"notes": ["Elastic constants in GPa (atoms relaxed under strains of about 1%, x along a and y in the plane of a and b, averaged over magnetic domains): C₁₁ = 199, C₁₂ = 74.7, C₁₃ = 65.4, C₂₂ = 204, C₂₃ = 67.3, C₃₃ = 195, C₄₄ = 52.8, C₅₅ = 50.1, C₆₆ = 68.1, C₁₅ = 18.5, C₂₅ = −8.7, C₃₅ = 6.5, C₄₆ = −9.9.", "A polycrystal, by Hill's mean: bulk modulus 112 GPa, shear modulus 58.7 GPa, Young's modulus 150 GPa, Poisson's ratio 0.28."]}, "run_times": {"this_calculation": ["r²SCAN0 relaxation in a fixed cell for the elastic constants, 13 runs (24 atoms, 50 k-points, spin-polarised): from 23 min (5 steps) to 73 min (10 steps) on 16 vCPUs, summing to 8.8 h."]}}